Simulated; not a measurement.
{"formula": "Rb3Nd2YO6", "space_group": "C2/m", "property": "refractive index and optical absorption", "method": {"name": "r²SCAN by independent particles, moved to HSE06's gap, without excitons, local fields, phonons or spin–orbit coupling", "program": "our DFT code", "known_error": "We have no test with 4f electrons held in the core, and in our tests on 54 other crystals with direct gaps over 1.2 eV, it missed the refractive index measured below the gap by 3% on average."}, "notes": ["The 4f electrons of Nd are held in the core, so every transition from or to them is missing, and the real crystal can absorb light below these onsets.", "Coordinates of k are in the reciprocal axes of the conventional cell.", "The remaining notes are on the crystal's structure and ground state.", "Nd is calculated as trivalent, with its 4f electrons held in the core, so their moment and levels are left out. Its PAW file is pslibrary's, regenerated with an added f projector that was set by agreement with VASP.", "The gap in r²SCAN is usually too narrow, but the 4f levels that are left out, above all Pr's and Tb's, can really lie inside a wide gap, and make the real one narrower still."], "structure": {"cell": {"a": 6.221, "b": 10.775, "c": 6.864, "beta": 107.58}, "sites": [["Rb", "2a", 0, 0, 0], ["Rb", "4g", 0, 0.3345, 0], ["Nd", "4h", 0, 0.1667, 0.5], ["Y", "2d", 0, 0.5, 0.5], ["O", "4i", 0.2375, 0, 0.6802], ["O", "8j", 0.2213, 0.3388, 0.6801]], "relaxed_in": "r²SCAN", "starting_structure": "a calculated one from the Alexandria database"}, "values": {"refractive_index_at_long_wavelengths": 1.85, "electronic_permittivity": 3.41, "refractive_index_at_589_nm": 1.88, "refractive_index_at_589_nm_by_polarisation": {"perpendicular to the ab plane": 1.82, "along a": 1.9, "along b": 1.9}, "birefringence_at_long_wavelengths": 0.074, "birefringence_at_589_nm": 0.08, "abbe_number": 37, "onset_of_direct_absorption_at_1_per_μm_eV": 5.0, "onset_above_band_gap_eV": 0.09, "onset_of_direct_absorption_at_10_per_μm_eV": 5.38, "direct_absorption_at_589_nm_per_μm": 0, "efficiency_of_an_ideal_solar_cell_0.5_μm_thick_by_direct_absorption_percent": 0.0}, "ground_state": {"method": "r²SCAN", "program": "our DFT code", "energy_above_hull_meV_per_atom": 5, "magnetic_order_without_4f_moments": "none"}, "notes_on_the_results": {"notes": ["Every transition is moved up by 1.00 eV, which makes the least direct gap 4.96 eV, as in HSE06. The band gap in HSE06 is 4.91 eV, and without phonons nothing is absorbed between the two.", "The transition across r²SCAN's least direct gap, at the zone-boundary point k = (0.5, 0.5, −0.5), is weak: its Kane energy 2|p|²/m is 0.40 eV, as a mean over polarisations. That is summed over the 2 transitions within about 0.03 eV of the lowest. The first transition at that point whose mean Kane energy is 1 eV or more lies 2.53 eV higher.", "The polarisations' onsets lie close together: their spread, from where one reaches 1 per μm to where all do, is 0.02 eV.", "Up to 12 eV, the mean ε₂, smoothed by 0.1 eV, has peaks of 3.0 at 7.7 eV and 4.9 at 9.7 eV.", "The onsets share the error of HSE06's gap. In our tests on crystals other than halides to which it gave 4 to 6 eV, HSE06 missed 14 measured band gaps by 0.4 eV on average, nearly always too narrow, and 28 edges of absorption by as much, either way."]}, "run_times": {"this_property": ["Our DFT code, HSE06 single point with band energies (12 atoms, 3×3×3 k-mesh, bands at 8 k-points): 76 s on 16 vCPUs (Intel Xeon).", "Our DFT code, r²SCAN single point with independent-particle optics, 2 runs (12 atoms, 100 k-points): 31 s (1 k-point for the optics, 39 empty bands) and 21 min (59 empty bands, k·p interpolation between the k-points) on 4 vCPUs (Intel Xeon).", "Together these used 1.8 vCPU-hours."]}}